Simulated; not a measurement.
{"formula": "ZrWMoO8", "space_group": "R3", "property": "band gap", "method": {"name": "HSE06, without phonons or spin–orbit coupling, but for the values that name the coupling", "program": "dft"}, "notes": ["The change that spin–orbit coupling makes to the gap is from HSE06 made self-consistent with it.", "Coordinates of k are in the reciprocal axes of the conventional cell."], "structure": {"cell": {"a": 9.86, "c": 17.682}, "sites": [["Zr", "3a", 0, 0, 0], ["Zr", "3a", 0, 0, 0.2926], ["Zr", "3a", 0, 0, 0.5881], ["W", "9b", 0.0053, 0.7019, 0.8587], ["Mo", "9b", 0.0355, 0.3607, 0.3951], ["O", "9b", 0.004, 0.1731, 0.659], ["O", "9b", 0.0207, 0.1837, 0.3603], ["O", "9b", 0.0224, 0.1888, 0.0623], ["O", "9b", 0.0463, 0.5957, 0.436], ["O", "9b", 0.1173, 0.3784, 0.4841], ["O", "9b", 0.1688, 0.6872, 0.8938], ["O", "9b", 0.1669, 0.6719, 0.5954], ["O", "9b", 0.1691, 0.689, 0.1919]], "relaxed_in": "r²SCAN", "starting_structure": "a calculated one from the Alexandria database"}, "values": {"band_gap_eV": 4.39, "gap_type": "indirect", "valence_top_at": "zone-boundary point k = (0, 0, 1.5)", "conduction_bottom_at": "Γ", "least_direct_gap_eV": 4.51, "least_direct_gap_at": "zone-boundary point k = (0, 0, 1.5)", "band_gap_with_spin_orbit_eV": 4.36, "least_direct_gap_with_spin_orbit_eV": 4.49}, "ground_state": {"method": "r²SCAN", "program": "dft", "energy_above_hull_meV_per_atom": 20, "band_gap_eV": 3.41, "band_gap_with_spin_orbit_eV": 3.37, "magnetic_order": "none"}, "notes_on_the_results": {"notes": ["The remaining notes are on the crystal's structure and ground state.", "An estimate puts this formula's other structure higher. It rests on a stored DFT result in the DFT code's r²SCAN+D4, shifted by a fit to the scale of the DFT code's r²SCAN. Only the shift depends on a structure that a learned potential relaxed."], "on_the_method": {"known_error": "In our tests on 35 oxides of early transition metals to which it gave over 4 eV, HSE06's gap was always wider than the measured one, mostly an edge of absorption, by 1.0 eV on average."}}, "run_times": {"this_property": ["HSE06 single point with band energies, 2 runs (33 atoms): 19 s (9 k-points, bands at 1 k-point) and 56 s (3×3×3 k-mesh, bands at 3 k-points) on 16 vCPUs (AMD EPYC).", "HSE06+SOC single point with band energies (33 atoms, 9 k-points, bands at 1 k-point): 84 s on 32 vCPUs (AMD EPYC).", "Together these used 65 vCPU-minutes."]}}